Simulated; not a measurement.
{"formula": "Ti2NiPt", "space_group": "P4/mmm", "property": "a calculation that gave no result", "of": {"calculation": "magnetocrystalline anisotropy", "settings": {"functional": "r2SCAN", "self-consistent": false}}, "method": {"name": "magnetocrystalline anisotropy, for the crystal as relaxed in r²SCAN", "program": "dft"}, "notes": ["The remaining notes are on the crystal's structure and ground state.", "r²SCAN can give a metal moments that are too large, or that the real one lacks, and can choose the wrong order."], "structure": {"cell": {"a": 3.894, "c": 3.78}, "sites": [["Ti", "2e", 0, 0.5, 0.5], ["Ni", "1a", 0, 0, 0], ["Pt", "1c", 0.5, 0.5, 0]], "relaxed_in": "r²SCAN", "starting_structure": "a calculated one from the Alexandria database"}, "ground_state": {"method": "r²SCAN", "program": "dft", "energy_above_hull_meV_per_atom": 63, "magnetic_order": "antiferromagnetic"}, "notes_on_the_results": {"notes": ["The anisotropy is not settled, since the spins' response to spin–orbit coupling could not be solved."]}, "run_times": {"this_calculation": ["r²SCAN single point with force-theorem magnetic anisotropy, stopped by an error (8 atoms, 432 k-points, spin-polarised): 23 s on 16 vCPUs (Intel Xeon)."]}}